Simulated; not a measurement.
{"formula": "Au3Sn2Bi2", "space_group": "C2/m", "property": "electric field gradients and quadrupole couplings", "method": {"name": "r²SCAN+rVV10", "program": "dft", "known_error": "These runs use's own PAW data, which differ from the ground state's."}, "notes": ["Spin–orbit coupling is left out, which can move the gradients at and beside Au, Sn and Bi. In our tests it moved some heavy elements' by next to nothing, and Bi's in Bi₂Se₃ by over half."], "caution": "Some of these results are doubtful; see the notes after them.", "values": {"sites": {"Au1": {"Vzz_1e21_V_per_m2": 10.1, "asymmetry": 0.88, "isotope": "197Au", "quadrupole_coupling_size_MHz": 134, "highest_NQR_line_MHz": 75.2}, "Au2": {"Vzz_1e21_V_per_m2": -3.02, "asymmetry": 0.29, "isotope": "197Au", "quadrupole_coupling_size_MHz": 39.9, "highest_NQR_line_MHz": 20.2}, "Sn": {"Vzz_1e21_V_per_m2": 9.81, "asymmetry": 0.07}, "Bi": {"Vzz_1e21_V_per_m2": 13.9, "asymmetry": 0.47, "Vzz_axis": "at 69° to its shortest bond (to Au)", "isotope": "209Bi", "quadrupole_coupling_size_MHz": 142, "highest_NQR_line_MHz": 23.2}}}, "structure": {"cell": {"a": 12.854, "b": 4.321, "c": 7.494, "beta": 121.02}, "sites": [["Au", "2a", 0, 0, 0], ["Au", "4i", 0.2603, 0, 0.2588], ["Sn", "4i", 0.3649, 0, 0.0194], ["Bi", "4i", 0.1178, 0, 0.4722]], "relaxed_in": "r²SCAN+rVV10", "starting_structure": "a calculated one from the Alexandria database"}, "ground_state": {"method": "r²SCAN+rVV10", "program": "dft", "energy_above_hull_meV_per_atom": 24, "magnetic_order": "none"}, "notes_on_the_results": {"notes": ["The gradients are for atoms at rest. Vzz is the tensor's principal value of largest size. A coupling is the size of eQVzz/h, for the isotope's tabulated quadrupole moment Q (Stone, IAEA, INDC(NDS)-0833, 2021, and for Bi arXiv:2503.19488). A site's number counts its element's sites in the structure's order.", "By Löwdin's projections in the DFT code, Bi's p orbital along the axis of Vzz holds 1.05 electrons, and the two across it 1.09 each on average. These counts move charge from anions to cations, so they compare only between sites with like neighbours, and to about 0.03 electron. In our tests an imbalance of under 0.2 electron followed the gradient poorly.", "The gradient at Au1 and Au2 is less sure than the known error says. Those of linear gold(I) were 11 to 38% too small, and those of square-planar gold(III) up to 1.9 mm/s off, most of all where the measured one is near zero.", "At Au1, Au2 and Sn, a coarser mesh of k-points may change the gradient by up to a quarter, or by 0.04 × 10²¹ V/m² where it is small.", "Where the asymmetry is near 1, Vzz's sign and axis say little.", "The remaining notes are on the crystal's structure and ground state.", "Spin–orbit coupling takes the ground state's density of states at the Fermi level from 0.35 to 0.27 per eV per atom."]}, "run_times": {"this_property": ["r²SCAN+rVV10 single point with electric field gradients (7 atoms, 2,400 k-points): 53 s on 16 vCPUs (Intel Xeon).", "r²SCAN+rVV10 single point with electric field gradients on a coarser k-mesh as a check (7 atoms, 1,080 k-points): 3.2 min on 4 vCPUs (Intel Xeon).", "r²SCAN+rVV10 single point (7 atoms, 576 k-points): 15 s on 16 vCPUs (AMD EPYC).", "Together these used 31 vCPU-minutes."]}}